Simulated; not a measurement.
{"formula": "MgCr3(SO4)6", "space_group": "P1", "property": "effective masses", "method": {"name": "r²SCAN+U without spin–orbit coupling or phonons, as the bare bands' conductivity masses, averaged over each edge's carriers at 300 K", "program": "The DFT code and BoltzTraP2 26.3.1"}, "notes": ["A carrier's mass is the harmonic mean over directions.", "The distance to the next band is the least at one k-point, among the states within 0.1 eV of the edge.", "A density-of-states mass is that of one band with both spins which would hold as many carriers.", "The moments are held in their order, which a real crystal may have lost at 300 K. Another order, even of nearly the same energy, can halve or double a heavy mass.", "Values are capped at 50 mₑ. A heavier mass is only rough, and the interpolation's noise can make it far too light.", "These masses can depend strongly on the U, and with the same U two codes differed by a quarter in one of our tests. Real carriers in such a crystal may hop as small polarons, which are left out.", "Coordinates of k are in the reciprocal axes of the conventional cell.", "The remaining notes are on the crystal's structure and ground state.", "In our tests on oxides, the gap in r²SCAN with a U missed measured ones by 0.5 eV on average, and was about as often too wide as too narrow.", "r²SCAN+U can choose the wrong magnetic order, or give one to a crystal that really has none."], "caution": "Some of these results are doubtful; see the notes after them.", "structure": {"cell": {"a": 8.202, "b": 8.115, "c": 8.774, "alpha": 62.92, "beta": 63.82, "gamma": 60.91}, "sites": [["Mg", "1a", -0.0065, 0.0139, 0.0083], ["Cr", "1a", 0.1741, 0.5161, 0.2997], ["Cr", "1a", 0.4709, 0.7994, 0.4243], ["Cr", "1a", 0.6811, 0.0129, 0.8088], ["S", "1a", 0.0762, 0.111, 0.6021], ["S", "1a", 0.3019, 0.8934, 0.1155], ["S", "1a", 0.3674, 0.409, 0.6139], ["S", "1a", 0.5474, 0.1992, 0.1173], ["S", "1a", 0.7847, 0.7023, 0.5996], ["S", "1a", 0.861, 0.6444, 0.1051], ["O", "1a", 0.0559, 0.5446, 0.1347], ["O", "1a", 0.116, 0.2732, 0.4422], ["O", "1a", 0.0998, 0.1172, 0.755], ["O", "1a", 0.1555, 0.0911, 0.0814], ["O", "1a", 0.1931, 0.462, 0.7506], ["O", "1a", 0.2109, 0.9171, 0.5709], ["O", "1a", 0.2162, 0.7675, 0.1082], ["O", "1a", 0.3257, 0.8026, 0.2957], ["O", "1a", 0.3383, 0.4363, 0.4476], ["O", "1a", 0.4225, 0.396, 0.1363], ["O", "1a", 0.486, 0.5361, 0.5586], ["O", "1a", 0.4478, 0.059, 0.2552], ["O", "1a", 0.4909, 0.8776, 0.9802], ["O", "1a", 0.5008, 0.2004, 0.6633], ["O", "1a", 0.5677, 0.2065, 0.9383], ["O", "1a", 0.5918, 0.8206, 0.5518], ["O", "1a", 0.7224, 0.6904, 0.273], ["O", "1a", 0.7356, 0.14, 0.1413], ["O", "1a", 0.8001, 0.826, 0.6705], ["O", "1a", 0.7861, 0.5102, 0.7194], ["O", "1a", 0.8175, 0.5364, 0.0485], ["O", "1a", 0.8645, 0.8474, 0.9647], ["O", "1a", 0.8755, 0.1328, 0.6337], ["O", "1a", 0.945, 0.6967, 0.4282]], "relaxed_in": "r²SCAN+U (U = 1 eV on Cr)", "starting_structure": "a calculated one from the Materials Project"}, "values": {"electron_mass_mₑ": 31, "electron_masses_by_direction_mₑ": {"at 11° from [101]": 16, "at 17° from [11−1]": 39, "at 22° from the normal to the ac plane": "over 50"}, "electron_density_of_states_mass_mₑ": 8.0, "effective_density_of_conduction_states_at_300_K_per_cm3": 5.7e+20, "conduction_bottom_at": "Γ", "distance_to_the_next_conduction_band_of_its_spin_eV": 2.48, "distance_to_the_conduction_bottom_of_the_other_spin_eV": 2.81, "hole_mass_mₑ": 7.0, "hole_masses_by_direction_mₑ": {"at 5° from [101]": 4.2, "at 20° from the normal to the ac plane": 7.7, "at 20° from [10−1]": 17}, "hole_density_of_states_mass_mₑ": 3.7, "effective_density_of_valence_states_at_300_K_per_cm3": 1.8e+20, "valence_top_at": "zone-boundary point k = (0, 0.5, 0)", "distance_to_the_next_valence_band_of_its_spin_eV": 0.05, "distance_to_the_valence_top_of_the_other_spin_eV": 0.53}, "ground_state": {"method": "r²SCAN+U", "program": "dft", "energy_above_hull_meV_per_atom": 75, "magnetic_order": "ferromagnetic"}, "notes_on_the_results": {"notes": ["Electrons, whose edge lies at Γ: 16.0 mₑ at 11° from [101], 39.3 at 17° from [11−1] and 120 at 22° from the normal to the ac plane, with a harmonic mean of 31.3. Their density-of-states mass, that of one band with both spins which would hold as many carriers as all their valleys do, is 8.01 mₑ. At the edge's own wavevector, the next band of its spin lies 2.53 eV higher. Among the states within 0.1 eV of the edge, that vertical distance falls to about 2.48 eV. The other spin's edge lies about 2.81 eV higher.", "The gap of these bands, 0.19 eV, is well under HSE06's, 1.07, but HSE06 can overstate the gaps of such compounds, so either may be the nearer.", "The real crystal may be a metal, without these band edges.", "The remaining notes are on the crystal's structure and ground state.", "Another structure of this formula, one from the Materials Project in space group R3, lies 62 meV per atom below the crystal."], "on_the_method": {"known_error": "We have no test on magnets or on bands as narrow as its electrons' and holes', whose masses depend strongly on the functional and the U, and whose real carriers often hop as small polarons."}}, "run_times": {"this_property": ["r²SCAN+U single point with band energies, 4 runs (34 atoms, 144 k-points, spin-polarised): from 2.9 min (bands at 63 k-points) to 8.1 min (bands at 250 k-points) on 16 vCPUs (Intel Xeon), summing to 21 min.", "BoltzTraP2, band interpolation and Boltzmann transport (34 atoms, 7 bands, 277 irreducible k-points): 4 s on 4 vCPUs (AMD EPYC).", "Together these used 5.7 vCPU-hours."]}}